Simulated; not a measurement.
{"guest": "F", "face": "NiAl(100)", "about": "F in place of Ni, from the face inwards. That bears on whether it gathers at the face of a growing film of NiAl, or is buried in it. The face was cut from the crystal with a = 2.88 Å, with Al outermost.", "method": "Plane-wave PAW DFT in VASP 6.6.1, with its usual datasets at 450 eV. rev-vdW-DF2 made the structures, from the proposals of the learned potential PET-MAD. RPBE, BEEF-vdW and r²SCAN+rVV10 are single points on those, with all lengths scaled to each one's own lattice. The face is an ideal one, in a small cell with no other defect, and energies are electronic unless they say otherwise. The slab is Al40Ni32, 11.5 Å thick with its lowest 24 atoms held, in a cell of 0.66 nm² by 25 Å. Its k-mesh is 3×3 for structures and 4×4 shifted for energies, which are extrapolated from a Gaussian smearing of 0.2 eV, and have a dipole correction. The slab's runs have no spin, and each state was tested for a magnet from one start in rev-vdW-DF2. Against rev-vdW-DF2's, lengths are +1.3% in RPBE, +0.7% in BEEF-vdW, -0.7% in r²SCAN+rVV10. The guest is counted from HF less ½ H2, in the gas, and the atom that it replaces from ferromagnetic solid Ni, which needn't be in equilibrium with this compound.", "search": "One Ni atom was replaced in each of 2 of its planes. At each site, PET-MAD relaxed 32 starts up to 1.5 Å off the site, and DFT the lowest one or two that stayed within 2.4 Å of it and left the other atoms on theirs. Any structure in which whole planes of the film had slid was set aside, even if lower, since these values are for the unfaulted film. The guest may be lower between the atoms, on top of the face, or where a neighbour has filled the site, none of which is sought here, and nor is any barrier.", "known_errors": ["Our check against measurements, mostly quoted ones, had only lone atoms in pure metals, with no halogen and only two on a lattice site. It added the interstitials' zero-point energies. For the deepest H's energy against the enthalpy of solution in the bulk, in 14 cases (H), rev-vdW-DF2 was off by a mean 0.11 eV (24% of their mean size), and by 21% in the changes between them, which met our mark. The first figure is 42% in RPBE, 52% in BEEF-vdW and 23% in r²SCAN+rVV10. For the face's state against the deepest, beside the enthalpy of segregation, in 15 cases (C, S, Si and H), rev-vdW-DF2 was off by a mean 0.29 eV (23% of their mean size), and by 56% in the changes between them, which missed our mark. The first figure is 25% in RPBE, 25% in BEEF-vdW and 30% in r²SCAN+rVV10. Those on a lattice site were off by 0.70 eV (50%) and 0.75 eV (79%), against measurements that we had marked beforehand as weak.", "In random samples, the differences between a case's states and tops moved by a mean 0.01 eV (1% of their mean size) and at most 0.10 eV, in 174 cases, with two more k-points each way in rev-vdW-DF2. Lone atoms' formation energies then moved by a mean 0.01 eV (1% of their mean size) and at most 0.14 eV, in 171 cases. The Bader charges' grid wasn't tested.", "Our DFT code, a second code with its own datasets, differed on the energies between states and tops by a mean 0.02 eV (1% of their mean size) and at most 0.14 eV, in 122 cases, and in r²SCAN+rVV10 by a mean 0.02 eV (1% of their mean size) and at most 0.15 eV, in 122 cases. It didn't repeat the formation energies.", "On lattice sites, a larger slab moved those differences in rev-vdW-DF2 by a mean 0.11 eV (13% of their mean size) and at most 0.53 eV, in 18 cases, and the formation energies by a mean 0.09 eV (5% of their mean size) and at most 0.59 eV, in 20 cases.", "Between the atoms, a larger slab moved those differences in rev-vdW-DF2 by a mean 0.08 eV (4% of their mean size) and at most 0.37 eV, in 9 cases, and the formation energies by a mean 0.05 eV (4% of their mean size) and at most 0.20 eV, in 9 cases.", "With three times the starts, on the same potential, 1 of 119 states and 1 of 15 tops were new or over 0.05 eV lower."], "sites": [{"site_under_the_outermost_atoms_Å": 1.4, "the_guest_lies": "beside or over the vacancy, rather than in it", "formation_energy_eV": {"rev-vdW-DF2": 1.28, "RPBE": 1.77, "BEEF-vdW": 1.53, "r²SCAN+rVV10": 1.57, "range": "0.49 eV, 32% of their mean size", "signs": "agree"}, "energy_over_that_at_4.3_Å_eV": {"rev-vdW-DF2": -0.14, "RPBE": -0.11, "BEEF-vdW": -0.17, "r²SCAN+rVV10": -0.06, "range": "0.11 eV, 92% of their mean size", "signs": "agree"}, "in_rev-vdW-DF2": {"move_off_the_site_Å": 0.83, "height_over_the_clean_face's_outermost_atoms_Å": -1.82, "nearest_neighbours_Å": {"Al": [1.96, 1.97]}, "bader_charge_e": -1.04, "largest_move_of_a_film_atom_Å": 0.44, "it_and_its_neighbours_Å": "F 0.00 0.00 -1.82; Al -1.61 -0.47 -2.84; Al 0.48 1.61 -2.84"}}, {"site_under_the_outermost_atoms_Å": 4.3, "the_guest_lies": "beside or over the vacancy, rather than in it", "formation_energy_eV": {"rev-vdW-DF2": 1.43, "RPBE": 1.88, "BEEF-vdW": 1.69, "r²SCAN+rVV10": 1.63, "range": "0.45 eV, 27% of their mean size", "signs": "agree"}, "in_rev-vdW-DF2": {"move_off_the_site_Å": 0.86, "height_over_the_clean_face's_outermost_atoms_Å": -3.51, "nearest_neighbours_Å": {"Al": [1.93, 1.93]}, "bader_charge_e": -1.05, "largest_move_of_a_film_atom_Å": 0.57, "it_and_its_neighbours_Å": "F 0.00 0.00 -3.51; Al -1.81 0.24 -2.88; Al 0.24 -1.81 -2.87"}}], "doubts": ["Some of these results are doubtful; see the notes after them."], "notes_on_the_results": {"doubts": ["The clean slab may be a magnet, as its test with spin gave no usable energy.", "The state at 1.4 Å isn't the lowest that was found. A structure with the guest over 2.4 Å from the site lies 2.40 eV lower, in rev-vdW-DF2 on the structures' mesh, and such structures weren't sought for themselves."]}, "run_times": ["rev-vdW-DF2 single points on a crystal at several volumes in VASP, 2 runs (1 to 2 atoms): 356 to 381 s each on 16 vCPUs (AMD EPYC).", "RPBE single points on a crystal at several volumes in VASP, 2 runs (1 to 2 atoms): 28 to 41 s each on 16 vCPUs (AMD EPYC).", "BEEF-vdW single points on a crystal at several volumes in VASP, 2 runs (1 to 2 atoms): 380 to 385 s each on 16 vCPUs (AMD EPYC).", "r²SCAN+rVV10 single points on a crystal at several volumes in VASP, 2 runs (1 to 2 atoms): 86 to 106 s each on 16 vCPUs (AMD EPYC).", "a search with the learned potential PET-MAD, 3 runs (72 atoms): 48 to 108 s each on 16 vCPUs (AMD EPYC, Intel Xeon).", "rev-vdW-DF2 relaxation of a slab in VASP, with the learned potential PET-MAD choosing the steps, 7 runs (72 atoms): 341 to 1,859 s each on 16 vCPUs (AMD EPYC, Intel Xeon).", "rev-vdW-DF2 single point on a slab in VASP, with Bader's charges by critic2, 7 runs (72 atoms): 436 to 1,089 s each on 16 vCPUs (AMD EPYC, Intel Xeon).", "RPBE, BEEF-vdW and r²SCAN+rVV10 single points on a slab in VASP, 3 runs (72 atoms): 2,121 to 2,493 s each on 16 vCPUs (AMD EPYC, Intel Xeon).", "rev-vdW-DF2 test for spin in VASP, 3 runs (72 atoms): 5,121 to 8,106 s each on 16 vCPUs (AMD EPYC, Intel Xeon).", "rev-vdW-DF2 relaxation of a molecule, and its single points in four functionals, in VASP, 2 runs (2 atoms): 132 to 278 s each on 16 vCPUs (AMD EPYC, Intel Xeon)."]}